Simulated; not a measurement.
{"fragment": "CH3CH(CH3)NCHC", "formula": "C5H8N", "face": "NiSi₂(111)", "about": "Part of a network of reactions for the thermal atomic layer deposition of NiSi2 on itself. The slab was cut from the crystal at rev-vdW-DF2's lattice (a = 5.437 Å), and is 10.9 Å thick, with its lowest 50% of atoms held and Si outermost. In rev-vdW-DF2 it had the lowest surface energy of 18 endings of 9 low-index faces that aren't polar, each in its smallest cell, at chemical potentials midway between those of the film's equilibria with its two neighbouring solids. In rev-vdW-DF2's tests of this slab with Cl, CO and an adatom, a finer k-mesh than the energies' moved an energy of adsorption by up to 0.02 eV (2.5%), a wider cell (where the site was the same) by 0.009 eV (1.1%), and more held layers by 0.01 eV (1.2%), where the percentages are of those energies' mean size.", "method": "Plane-wave PAW DFT. rev-vdW-DF2 made the structures and vibrations, from starts that learned potentials proposed, and r²SCAN+rVV10, optB88-vdW and RPBE are single points on those structures. optB88-vdW is close kin to rev-vdW-DF2, so their agreement shows little, and RPBE has no dispersion, so it binds large fragments too weakly. A star marks what is adsorbed. Each fragment is alone in its cell on a clean face, where a film that grows is crowded and rough. Energies are electronic, with no zero-point energy unless they say so. The slab is Ni36Si72, with its lowest 54 atoms held, in a cell of 1.15 nm² by 27.5 Å, with a dipole correction. Its k-mesh is 2×2 shifted for structures and 3×3 shifted for energies, which are extrapolated from a Gaussian smearing of 0.2 eV. Each energy had a search for lower electronic states. rev-vdW-DF2's also tested for a magnet, and the other methods have spin only where it found one. Free molecules and solids were relaxed in rev-vdW-DF2 too, in cells and meshes of their own, and each method has one cutoff for them and the slab. Atoms count as bonded within 1.22 times the sum of their covalent radii plus 0.1 Å, and hollows of different stacking aren't told apart. Wavenumbers are with the slab held still, so by the reduced mass the stretch of a bond to one of its atoms is too low, by up to about half where that atom is much the lighter.", "search": "The learned potential PET-MAD relaxed 112 starts, which were made by docking it at random sites. It then tried 96 changes to the lowest. Another learned potential relaxed 144 more starts. DFT relaxed 4 of the proposed structures.", "known_errors": ["Against 9 binding energies of H, O and small molecules on Ru, Rh and Ir, derived from measurements, the mean absolute error was 0.33 eV (29% of the mean size) in rev-vdW-DF2, 0.49 (43%) in r²SCAN+rVV10, 0.33 (29%) in optB88-vdW and 0.29 (25%) in RPBE. In rev-vdW-DF2, all of them were too strong. RPBE's error is mostly that of NH₃ and two alkanes, which it binds too weakly or not at all. In rev-vdW-DF2, 7 differences between them of over 0.2 eV (0.61 on average) were 25% off, and 100% had the right sign. So rev-vdW-DF2 missed our pass mark (0.2 eV and 25%, with differences under 50% off and 85% right in sign). Trends between faces are barely tested. No measured case had a halogen, a precursor or a large ligand, or was on Mo or a compound.", "A random 75 early fragments were searched again, about three times as hard and from another seed. In rev-vdW-DF2 that found a state over 0.1 eV lower (3% of a mean formation energy) in 6 of them, by at most 0.8 eV. The larger ones among them had had about 50 to 65 starts on PET-MAD, where later ones have 112."], "first_starts_that_became_something_else_on_PET-MAD": {"cyclo[CCHN(CH(CH3)2)]*": 2, "CH3CH(CH3)NCC* + H*": 1}, "formation_energy_eV": {"reaction": "5 CH4(g) + NH3(g) → CH3CH(CH3)NCHC* + 7.5 H2(g)", "rev-vdW-DF2": 4.61, "r²SCAN+rVV10": 5.25, "optB88-vdW": 4.48, "RPBE": 6.36, "range": "1.88 eV, 36% of their mean size (0.77 eV without RPBE)", "signs": "agree"}, "in_rev-vdW-DF2": {"bonded": "C to 1 Ni and 2 Si; N to 1 Si", "bonds_to_the_slab_Å": {"C1–Si(s)": [1.96, 1.96], "C1–Ni(s)": [2.01], "N4–Si(s)": [1.84]}, "own_bonds_Å": {"C1–C2": 1.43, "C2–N4": 1.32, "N4–C5": 1.49, "C5–C7": 1.53, "C5–C11": 1.53}, "bader_charge_e": -1.67, "bader_charges_e": {"C1": -1.29, "C2": 0.56, "N4": -1.4, "C5": 0.32, "C7": 0.02, "C11": 0.02}, "work_function_eV": {"clean": 4.74, "with_it": 3.85}, "d_band_centre_of_the_bonded_atoms_when_clean_eV": -2.67, "largest_move_of_a_slab_atom_Å": 0.3, "poses_and_their_eV_above_it_on_the_structures_mesh": [["C to 1 Ni and 2 Si; N to 1 Si", 0.0], ["C to 1 Ni and 2 Si; N to 1 Si", 0.13], ["C to 1 Ni and 1 Si; N to 1 Si", 0.15], ["C to 1 Ni and 1 Si; N to 1 Si", 0.24]], "structure_Å": "C1 0.00 0.00 0.97; C2 0.89 -0.51 1.97; H3 0.66 -0.38 3.03; N4 2.00 -1.16 1.67; C5 2.93 -1.70 2.71; H6 3.74 -2.17 2.13; C7 3.53 -0.56 3.54; H8 4.29 -0.97 4.22; H9 2.76 -0.06 4.14; H10 4.01 0.18 2.88; C11 2.24 -2.77 3.54; H12 2.97 -3.23 4.23; H13 1.82 -3.56 2.90; H14 1.43 -2.34 4.15; Ni(s) 0.55 -0.32 -0.94; Si(s) 0.31 1.76 0.18; Si(s) -1.37 -1.15 0.18; Si(s) 2.40 -1.39 -0.11"}, "run_times": ["a search for a fragment's poses with the learned potential PET-MAD (122 atoms): 1,052 s on 16 vCPUs (AMD EPYC).", "relaxations with a learned potential, and not DFT (122 atoms): 34 s on one shared H100.", "rev-vdW-DF2 relaxation of a slab, 5 runs (108 to 122 atoms): 33 to 246 s each on 16 vCPUs (AMD EPYC).", "rev-vdW-DF2 single point on a slab, with a search for lower electronic states, 3 runs (108 to 122 atoms): 26 to 360 s each on 16 vCPUs (AMD EPYC).", "r²SCAN+rVV10 single point on a slab, with a search for lower electronic states, 2 runs (108 to 122 atoms): 128 to 408 s each on 16 vCPUs (AMD EPYC, Intel Xeon).", "optB88-vdW single point on a slab, with a search for lower electronic states, 2 runs (108 to 122 atoms): 47 to 176 s each on 16 vCPUs (AMD EPYC, Intel Xeon).", "RPBE single point on a slab, with a search for lower electronic states, 2 runs (108 to 122 atoms): 45 to 102 s each on 16 vCPUs (AMD EPYC, Intel Xeon).", "rev-vdW-DF2 force constants of an adsorbate by finite differences in the DFT code, 3 runs (122 atoms): 532 to 2,548 s each on 16 vCPUs (Intel Xeon)."]}